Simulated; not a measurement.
{"formula": "Cs4RbNp3O12", "space_group": "I4/mmm", "property": "Bader charges", "method": {"name": "r²SCAN+U (U = 1 eV on Np), with Bader's analysis of the density", "program": "our DFT code", "known_error": "In our tests on over 100 crystals, our DFT code's and VASP's mean charges of an element differed by 0.01 e in the median, and by about 0.3 e at most, in perchlorates, where our DFT code's match a calculation with all the electrons."}, "notes": ["Sites are numbered by element in the order of the structure's list, and are given only where an element's atoms differ by 0.05 e or more.", "A Bader charge is not an oxidation state: in a salt it's usually smaller, and in an alloy it also counts how the atoms share the space.", "Our own script averages the atoms' charges, and gives any maximum of the density on a bond between two like atoms of a non-metal or metalloid to those atoms.", "The values leave out spin–orbit coupling.", "The remaining notes are on the crystal's structure and ground state.", "The ground state's moments on neptunium are the spins alone, without the orbital moments that spin–orbit coupling brings. The real moments on neptunium, and their order, may be quite different, or they may vanish.", "With spin–orbit coupling a gap in r²SCAN+U is usually too narrow, so it needn't be nearer the real one than the gap without.", "r²SCAN+U can choose the wrong magnetic order, or give one to a crystal that really has none.", "With a U, an order of the f orbitals can distort a crystal far more than it really does."], "values": {"mean_charges_e": {"Cs": 0.86, "Rb": 0.88, "Np": 2.86, "O": -1.07}, "charges_of_unlike_sites_e": {"Np1": 2.93, "Np2": 2.82, "O1": -1.17, "O2": -0.97, "O3": -1.01, "O4": -1.15}, "mean_basin_volumes_Å3": {"Cs": 30.5, "Rb": 21.9, "Np": 14.2, "O": 14.7}}, "structure": {"cell": {"a": 9.004, "c": 8.965}, "sites": [["Cs", "8f", 0.25, 0.25, 0.25], ["Rb", "2a", 0, 0, 0], ["Np", "2b", 0, 0, 0.5], ["Np", "4c", 0, 0.5, 0], ["O", "4d", 0, 0.5, 0.25], ["O", "4e", 0, 0, 0.2955], ["O", "8i", 0.2972, 0, 0], ["O", "8j", 0.2598, 0.5, 0]], "relaxed_in": "r²SCAN+U (U = 1 eV on Np)", "starting_structure": "a calculated one from the Alexandria database"}, "ground_state": {"method": "r²SCAN+U", "program": "our DFT code", "energy_above_hull_meV_per_atom": 28, "magnetic_order": "antiferromagnetic"}, "notes_on_the_results": {"notes": ["The remaining notes are on the crystal's structure and ground state.", "The crystal's relaxation began in space group Im-3m with 20 atoms in the primitive cell, and didn't keep that symmetry."]}, "run_times": {"this_property": ["Our DFT code, r²SCAN+U single point with Bader charges (20 atoms, 5×5×5 k-mesh, spin-polarised): 65 s on 16 vCPUs (Intel Xeon)."]}}